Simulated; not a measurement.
{"formula": "CsOs2O6", "space_group": "Fd-3m", "property": "relaxed structure and ground state", "method": {"name": "r²SCAN+D4", "program": "dft", "in_general": "The crystal is relaxed with density functional theory in a plane-wave PAW code, using r²SCAN+D4, with spin. That is r²SCAN, a meta-GGA functional, with the D4 correction for dispersion forces. DFT starts from a learned potential's guess (PET-MAD or PET-OMat) where that lies near the starting structure, and from the starting structure too where the guess goes far. A few collinear magnetic orders are tried wherever a moment survives, and the relaxation keeps the starting symmetry unless such an order lowers it. All this is at 0 K, for perfectly ordered crystals, without zero-point energy, spin–orbit coupling or a Hubbard U. D4 adds an attraction between pairs of atoms, whose strength goes by their elements, their numbers of neighbours and their estimated charges, and a term for triples. For many elements the pairs' strength can change abruptly with the number of neighbours, which put steps of up to 40 meV per atom in the energies of their measured crystals as we scaled the cells. Such steps turned up with Be, Na, Mg, K, Ca, Cr, Mn, Fe, Co, Ni, Rb, Sr, Tc, Ru, Pd, In, Sn, Cs, Ba, Eu, Re, Os, Tl and Pb, though seldom with some of them. Smaller ones, of up to about 7 meV per atom, also turned up with some of the other elements, most often Mo and W.", "caveats": ["The ground state's runs didn't search the filling of the open d or f shell, so a state of lower energy, perhaps with a gap, may have been missed."]}, "notes": ["The dispersion term of r²SCAN+D4 can change abruptly with an atom's number of neighbours. As we scaled measured crystals' cells, this put steps of up to 5 meV per atom in the energies of some with Cs, and of up to 13 meV per atom in the energies of some with Os. We didn't check this crystal or its elements' references for such a step. One could make its cell and energy wrong."], "caution": "Some of these results are doubtful; see the notes after them.", "structure": {"origin_choice": 2, "cell": {"a": 10.139}, "sites": [["Cs", "8a", 0.125, 0.125, 0.125], ["Os", "16d", 0.5, 0.5, 0.5], ["O", "48f", 0.4352, 0.125, 0.125]], "relaxed_in": "r²SCAN+D4", "starting_structure": "a calculated one from the Materials Project", "before_relaxation": {"space_group": "Fd-3m", "origin_choice": 2, "cell": {"a": 10.191}, "sites": [["Cs", "8a", 0.125, 0.125, 0.125], ["Os", "16d", 0.5, 0.5, 0.5], ["O", "48f", 0.436, 0.125, 0.125]]}}, "values": {"volume_Å3_per_atom": 14.48, "density_g_per_cm3": 7.77, "formation_energy_eV_per_atom": -1.377, "band_gap_eV": 0.0, "magnetic_order": "antiferromagnetic", "net_spin_moment_μB_per_formula_unit": 0.0, "largest_atomic_spin_moment_μB": 0.65}, "notes_on_the_results": {"notes": ["Relaxed CsOs₂O₆: space group Fd-3m, 18 atoms in the primitive cell, 14.48 Å³ per atom, 7.77 g/cm³", "Neighbours: Cs has 18 O (6 at 3.15 and 12 at 3.64 Å). Os has 6 O at 1.91 Å [OsO₆ octahedron]. O has 2 Os at 1.91 Å (140° apart) and 3 Cs (1 at 3.15 and 2 at 3.64 Å). The shortest Os–Os distance is 3.58 Å.", "Formation energy: −1.377 eV per atom, from bcc Cs (space group Im-3m), hcp Os (space group P6_3/mmc) and O₂ molecules.", "Magnetism: antiferromagnetic, with no net moment. Spins are opposed in 2/3 of the Os–Os pairs at 3.58 Å. The spins form (210) layers 1.1 Å apart, two up and two down. The moments within atomic spheres, whose radii are about 0.4 of each atom's shortest bond and so grow with it, are Os ±0.64; O ±0.05 and 0.00 μB.", "This is the lowest state found from seven collinear starts. On the structure relaxed from parallel spins, rougher runs with fewer k-points give the states these energies in meV per Os, by the share of Os–Os pairs that are opposed: this order (2/3 at 3.58 Å and 1/3 at 6.21 Å), −19.7; 2/3 at 3.58 Å and 2/3 at 6.21 Å (0.8 μB on Os), −11.5; no moments, 0; 1/3 at 3.58 Å and 2/3 at 6.21 Å, +5.1. With each relaxed and with the full k-points, this state lies 52 meV per Os below the state without moments. The list leaves out further states, from +10.4 up.", "This order shifts atoms by up to 0.07 Å, which is averaged out in the structure above.", "Band gap (r²SCAN+D4): none, as the valence and conduction bands overlap, by at least 0.18 eV. The density of states at the Fermi level, averaged over about 0.1 eV, is 0.26 per eV per atom."]}, "run_times": {"this_calculation": ["r²SCAN+D4 single point, 8 runs: from 6 s (18 atoms, 4×4×4 k-mesh, light settings) to 26 s (18 atoms, 4×4×4 k-mesh, spin-polarised) on 4 vCPUs, summing to 2.2 min.", "r²SCAN+D4 single point, 3 runs (36 atoms, spin-polarised): from 14 s (32 k-points, light settings) to 29 s (245 k-points) on 16 vCPUs, summing to 57 s.", "r²SCAN+D4 relaxation, 6 runs: from 6 s (18 atoms, 6×6×6 k-mesh, 4 steps) to 43 s (36 atoms, 72 k-points, spin-polarised, 7 steps) on 16 vCPUs (AMD EPYC), summing to 98 s.", "r²SCAN+D4 single point with band energies, 3 runs (36 atoms, 245 k-points, spin-polarised): from 66 s (bands at 11 k-points) to 81 s (bands at 23 k-points) on 16 vCPUs, summing to 3.7 min.", "Together these used 1.8 vCPU-hours."]}}